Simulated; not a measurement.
{"formula": "MnCo3Si4", "space_group": "R3", "property": "magnetic moments under pressure", "method": {"name": "r²SCAN, from cells of slightly less and more volume with the shape and atoms relaxed, at 0 K", "program": "dft", "known_error": "In our tests of r²SCAN on three strongly magnetic metals, the net moment's fall with pressure was within 12% of the measured one in two of them, but three times too small in YFe₂, and in 29 crystals whose d ln m/d ln V was 1 or more, another meta-GGA found no magnetic order in half, and typically differed by a factor of two in the rest."}, "notes": ["The remaining notes are on the crystal's structure and ground state.", "r²SCAN puts the magnetic metals Cr, Fe and Co too low in energy beside many of their compounds, so one that has been made can seem unstable, most of all where that element is among its competing phases.", "r²SCAN can give a metal moments that are too large, or that the real one lacks, and can choose the wrong order."], "values": {"log_moment_slope_with_log_volume": 0.76, "hydrostatic_bulk_modulus_GPa": 228}, "structure": {"cell": {"a": 6.261, "c": 7.632}, "sites": [["Mn", "3a", 0, 0, 0], ["Co", "9b", 0.0193, 0.7644, 0.4811], ["Si", "3a", 0, 0, 0.7048], ["Si", "9b", 0.1087, 0.3958, 0.9099]], "relaxed_in": "r²SCAN", "starting_structure": "a calculated one from the Open Quantum Materials Database"}, "ground_state": {"method": "r²SCAN", "program": "dft", "energy_above_hull_meV_per_atom": 32, "magnetic_order": "ferromagnetic"}, "notes_on_the_results": {"notes": ["With 2% less and more volume (steps of 0.02 in ln V), and the shape and atoms relaxed, in the same magnetic order, the pressure changes by +4.79 and −4.33 GPa, which is a bulk modulus of 228 GPa. Each 1% of volume changes a by 0.34% and c by 0.33%.", "The integral of the spin density's size, which is 0.34 μB per atom, changes by −1.48% when squeezed and by +1.57% when stretched, so d ln m/d ln V is 0.76. The net moment changes by −0.002 and +0.003 μB per formula unit."]}, "run_times": {"this_property": ["r²SCAN relaxation in a fixed cell, 5 runs (8 atoms, 1,024 k-points, spin-polarised): from 28 s (2 steps) to 44 s (4 steps) on 16 vCPUs (AMD EPYC), summing to 3.1 min."]}}